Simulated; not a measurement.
{"material": "Fd-3m Bi₂Ir₂O₇(100) on P4/mmm TiAlN₂(001) [rock salt (100)]", "family": "joints between two conductors", "design": {"substrate": "TiAlN2", "film": "Bi2Ir2O7", "fit": 1}, "method": "One abrupt interface between two stoichiometric slabs in vacuum, at 0 K, with the film strained to the substrate. Indices are on the axes of each space group's standard setting. Each crystal was relaxed beforehand in r²SCAN+rVV10 in VASP. The learned potential PET-MAD ranked its faces and endings, and with D3 chose the arrangement, and but for magnetic metals and some other magnets set the film's thinning and inner displacements and each slab's far face, which DFT holds as they are. r²SCAN+rVV10 in our DFT code (PAW, 480 eV, dipole correction) relaxed up to 6 Å on each side of the interface, and the same atoms of each slab alone, for up to three pairs of endings. The values are those of the pair with the highest work of separation less the cost of its two cuts, which is the potential's less what the bare slabs gain in DFT.", "check_against_measurements": {"summary": "The works were compared with published values for 30 pairs. The 6 pairs of solid elements, whose values rest on estimated surface energies, were 0.27 J/m² off (root mean square), but the 24 of a metal on a carbide, nitride or boride, mostly measured as liquid drops and then raised by 28% (the median by which the solid metals' calculated surface energies exceed their liquids' measured surface tensions), were 1.3 J/m² too high on average, and their differences hardly beat predicting none (1.15 against 1.26 J/m²). The work functions of 41 faces, nearly all of elements, were 0.31 eV off, and 0.11 eV too low on average. Works between other compounds, and the distance, are unchecked. About a fifth of the library was added after this comparison: most of its magnets, ordered alloys and semimetals, every crystal of over 24 atoms, and those with Pr, Nd or a noble gas.", "properties": {"work of separation": {"bar": "missed, with an error in a change of 1.18 J/m², against a bar of 0.45 and 1.44 for predicting no change", "least_change_taken_as_resolved": "1.45 J/m²"}, "contact potential": {"bar": "missed, with an error in a change of 0.41 eV, against a bar of 0.30 and 0.82 for predicting no change", "least_change_taken_as_resolved": "0.45 eV"}}}, "warnings": ["Under this face, TiAlN₂'s ordered cell has planes with unlike shares of Al and Ti, where a random alloy's are alike. So its bare levels and the values belong to this ordering and ending, and needn't be the alloy's.", "TiAlN₂ is a small ordered cell, which stands for a crystal whose mixed atoms are usually disordered.", "Nothing tests how far the two crystals would react in time, or whether this interface could be grown. Other faces, endings or oxygen contents can give very different values."], "caution": "Some of these results are doubtful; see the notes after them.", "substrate": {"formula": "TiAlN2", "space_group": "P4/mmm", "lattice_lengths_A": [2.923, 2.923, 4.207], "face": "(001)", "cells_in_the_ending": 1, "outer_planes_before_relaxing": "TiN, AlN at 2.1 Å", "on_the_relaxed_bare_face": "each element's outermost atom lies at a depth of 0.0 Å for N, 0.0 Å for Ti and 2.1 Å for Al", "bare_work_function_eV": 1.68}, "film": {"formula": "Bi2Ir2O7", "space_group": "Fd-3m", "lattice_lengths_A": [10.308, 10.308, 10.308], "face": "(100)", "cells_in_the_ending": 1, "outer_planes_before_relaxing": "BiIr, O at 0.8 Å, O₅ at 1.3 Å, O at 1.7 Å (the cut goes through a plane of Bi₂Ir₂, and leaves it partly filled, with BiIr)", "on_the_relaxed_bare_face": "each element's outermost atom lies at a depth of 0.0 Å for O, 0.6 Å for Bi and 1.1 Å for Ir", "note": "The lattice lengths are the unstrained crystal's, and the bare levels the strained film's.", "bare_work_function_eV": 4.76}, "fit": "2 cells of Bi₂Ir₂O₇(100) on 13 of TiAlN₂(001), with [010] along [320], in 111.1 Å² and 266 atoms; the film is strained by +2.3% and +2.3% in the plane and −2.1% along its normal", "values": {"work_of_separation_J_per_m2": 3.09, "shortest_distance_across_A": 1.71, "contact_potential_eV": 3.09}, "standard_errors": {}, "definitions": {"work_of_separation_J_per_m2": "The energy to part the interface into two relaxed slabs, with the film still strained.", "shortest_distance_across_A": "The shortest distance between an atom of the substrate and one of the film.", "contact_potential_eV": "The film's work function less the substrate's, on the bare faces that join."}, "search": ["the learned potential PET-MAD, with D3's dispersion, relaxed 32 placings of 2 pairs of endings, and has a work of separation of 2.48 J/m² for this one", "TiAlN₂ ends, before relaxing and in one cell of its face, in TiN, AlN at 2.1 Å", "Bi₂Ir₂O₇ ends, before relaxing and in one cell of its face, in BiIr, O at 0.8 Å, O₅ at 1.3 Å, O at 1.7 Å (the cut goes through a plane of Bi₂Ir₂, and leaves it partly filled, with BiIr)", "TiAlN₂'s indices are on its ordered cell's axes, and its (001) is the (100) face of its parent rock salt"], "other_endings": ["in the same DFT with TiAlN₂ ending in AlN, TiN at 2.1 Å, which ranks 0.83 J/m² behind: contact potential +2.15 eV and work of separation 2.25 J/m², with a bare work function of 2.61 eV for TiAlN₂ and O–Al nearest across (its joined cell's furthest atom, of Al, moved 2.48 Å; less sure, for a rearranged joined cell, a rearranged bare slab and the start of a reaction or of mixing)"], "bonding": "shortest distance across 1.71 Å (O–Ti, the film's atom first); contacts within 1.17 times their covalent radii and 0.7 Å of both atoms' shortest: O–Ti 11.7 per nm² at 1.71–2.34 Å, Ir–Ti 0.9 per nm² at 2.40 Å, Bi–Ti 0.9 per nm² at 2.66 Å", "structure": {"cell_A": [[-8.77, -5.847, 0.0], [5.847, -8.77, 0.0], [0.0, 0.0, 38.4]], "symbols": "Al N Ti N Al N Ti N Al N Ti N Al N Ti N Al N Ti N Al N Ti N Al N Ti N Al N Ti N Al N Ti N Al N Ti N Al N Ti N Al N Ti N Al N Ti N Al N Ti N Al N Ti N Al N Ti N Al N Ti N Al N Ti N Al N Ti N Al N Ti N Al N Ti N Al N Ti N Al N Ti N Al N Ti N Al N Ti N Al N Ti N Al N Ti N Al N Ti N Al N Ti N Al N Ti N Al N Ti N Al N Ti N Al N Ti N Al N Ti N Al N Ti N Al N Ti N Al N Ti N Al N Ti N Al N Ti N Bi Ir O O O O O O O Bi Bi Ir Ir O O O O O O O Bi Bi Ir Ir O O O O O O O Bi Bi Ir Ir O O O O O O O Bi Bi Ir Ir O O O O O O O Bi Ir Bi Ir O O O O O O O Bi Bi Ir Ir O O O O O O O Bi Bi Ir Ir O O O O O O O Bi Bi Ir Ir O O O O O O O Bi Bi Ir Ir O O O O O O O Bi Ir", "substrate_atoms": 156, "positions_from_the_learned_potential_A": [[-5.85, -8.77, 6.98], [-4.39, -7.31, 6.89], [-4.39, -7.31, 9.05], [-5.85, -8.77, 9.06], [-5.85, -8.77, 11.13], [-4.39, -7.31, 11.13], [-4.38, -7.32, 13.24], [-5.84, -8.78, 13.17], [-5.81, -8.74, 15.41], [-4.38, -7.33, 15.26], [-4.41, -7.35, 17.86], [-5.86, -8.77, 17.38], [-5.85, -5.84, 6.98], [-4.39, -4.38, 6.89], [-4.39, -4.39, 9.05], [-5.85, -5.85, 9.06], [-5.85, -5.85, 11.13], [-4.39, -4.39, 11.13], [-4.37, -4.39, 13.24], [-5.84, -5.85, 13.2], [-5.86, -5.91, 15.34], [-4.36, -4.39, 15.3], [-4.38, -4.44, 17.47], [-5.86, -5.92, 17.21], [-2.92, -11.69, 6.98], [-1.47, -10.23, 6.89], [-1.46, -10.23, 9.05], [-2.92, -11.69, 9.06], [-2.92, -11.69, 11.13], [-1.46, -10.23, 11.13], [-1.47, -10.22, 13.24], [-2.92, -11.69, 13.19], [-2.96, -11.72, 15.41], [-1.5, -10.2, 15.31], [-1.48, -10.26, 17.32], [-2.88, -11.7, 17.38], [-2.92, -8.77, 6.98], [-1.47, -7.31, 6.89], [-1.46, -7.31, 9.05], [-2.92, -8.77, 9.06], [-2.92, -8.77, 11.13], [-1.46, -7.31, 11.13], [-1.47, -7.3, 13.24], [-2.92, -8.77, 13.18], [-2.99, -8.75, 15.42], [-1.48, -7.29, 15.32], [-1.51, -7.24, 17.78], [-2.94, -8.81, 17.38], [-2.92, -5.84, 6.98], [-1.47, -4.38, 6.89], [-1.46, -4.39, 9.05], [-2.92, -5.85, 9.06], [-2.92, -5.85, 11.13], [-1.46, -4.39, 11.13], [-1.46, -4.39, 13.23], [-2.92, -5.85, 13.18], [-2.9, -5.86, 15.43], [-1.45, -4.39, 15.23], [-1.29, -4.39, 18.43], [-3.01, -5.84, 17.34], [-2.92, -2.92, 6.98], [-1.47, -1.46, 6.89], [-1.46, -1.46, 9.05], [-2.92, -2.92, 9.06], [-2.92, -2.92, 11.13], [-1.46, -1.46, 11.13], [-1.46, -1.48, 13.24], [-2.92, -2.92, 13.18], [-2.81, -3.01, 15.44], [-1.46, -1.49, 15.3], [-1.4, -1.46, 17.62], [-2.89, -2.95, 17.47], [-0.0, -11.69, 6.98], [1.46, -10.23, 6.89], [1.46, -10.23, 9.05], [-0.0, -11.69, 9.06], [-0.0, -11.69, 11.13], [1.46, -10.23, 11.13], [1.47, -10.23, 13.24], [0.0, -11.69, 13.21], [-0.02, -11.76, 15.29], [1.48, -10.23, 15.28], [1.5, -10.18, 17.21], [-0.05, -11.68, 17.17], [-0.0, -8.77, 6.98], [1.46, -7.31, 6.89], [1.46, -7.31, 9.05], [-0.0, -8.77, 9.06], [0.0, -8.77, 11.13], [1.46, -7.31, 11.13], [1.46, -7.3, 13.26], [-0.0, -8.77, 13.22], [-0.03, -8.66, 15.37], [1.45, -7.28, 15.28], [1.48, -7.31, 17.75], [-0.01, -8.76, 17.35], [-0.0, -5.84, 6.98], [1.46, -4.38, 6.89], [1.46, -4.39, 9.05], [-0.0, -5.85, 9.06], [-0.0, -5.85, 11.13], [1.46, -4.39, 11.13], [1.46, -4.39, 13.23], [-0.0, -5.85, 13.18], [-0.06, -5.82, 15.43], [1.47, -4.38, 15.29], [1.45, -4.32, 17.31], [-0.0, -5.78, 17.38], [-0.0, -2.92, 6.98], [-7.31, -7.31, 6.89], [-7.31, -7.31, 9.05], [-0.0, -2.92, 9.06], [-0.0, -2.92, 11.13], [-7.31, -7.31, 11.13], [-7.3, -7.33, 13.23], [0.0, -2.93, 13.18], [-0.02, -2.91, 15.39], [-7.31, -7.35, 15.25], [-7.36, -7.23, 17.86], [0.02, -2.93, 17.37], [-2.92, -14.61, 6.98], [-1.47, -13.15, 6.89], [-1.46, -13.16, 9.05], [5.85, -8.77, 9.06], [0.0, 0.0, 11.13], [-1.46, -13.16, 11.13], [-1.47, -13.15, 13.24], [-0.0, -0.01, 13.19], [-8.73, -5.85, 15.31], [-1.46, -13.16, 15.25], [-1.34, -13.27, 17.83], [-8.72, -5.82, 17.15], [2.92, -8.77, 6.98], [4.38, -7.31, 6.89], [4.38, -7.31, 9.05], [2.92, -8.77, 9.06], [2.92, -8.77, 11.13], [4.39, -7.31, 11.13], [4.38, -7.3, 13.23], [2.93, -8.77, 13.21], [2.97, -8.72, 15.35], [4.38, -7.29, 15.26], [4.44, -7.33, 17.66], [2.94, -8.78, 17.31], [2.92, -5.84, 6.98], [-4.39, -10.23, 6.89], [-4.39, -10.23, 9.05], [2.92, -5.85, 9.06], [2.92, -5.85, 11.13], [-4.39, -10.23, 11.13], [-4.38, -10.23, 13.25], [2.92, -5.84, 13.18], [2.95, -5.85, 15.4], [-4.39, -10.23, 15.27], [-4.41, -10.27, 17.92], [2.97, -5.85, 17.36], [-3.68, -5.52, 31.51], [0.07, -2.48, 31.2], [1.86, -2.84, 30.86], [-5.62, -5.14, 30.83], [0.02, -0.78, 30.54], [-3.41, -3.55, 30.45], [-4.2, -7.46, 30.45], [-2.08, -11.35, 30.53], [-2.4, -5.79, 29.8], [-6.11, -6.89, 29.41], [0.45, -12.11, 29.41], [-1.95, -4.0, 29.12], [-2.68, -7.61, 29.12], [-1.51, -2.16, 28.37], [-6.58, -8.75, 28.06], [-4.12, -7.01, 27.9], [-2.0, -11.88, 27.85], [-8.45, -6.16, 27.85], [-3.51, -4.0, 27.9], [-5.93, -5.08, 27.45], [0.29, -2.51, 26.76], [-4.91, -9.09, 26.62], [-4.12, -5.44, 26.64], [-1.9, -13.49, 26.65], [-2.26, -5.81, 25.85], [-1.52, -2.16, 25.39], [-4.12, -3.89, 25.39], [-7.71, -6.29, 25.4], [-1.26, -12.06, 25.39], [-4.71, -6.89, 25.4], [-6.64, -8.75, 24.94], [-3.56, -11.18, 23.96], [-2.69, -7.6, 24.2], [-6.29, -6.93, 24.1], [0.28, -12.05, 24.2], [-6.03, -5.06, 23.37], [-3.63, -13.1, 22.48], [-1.19, -11.49, 22.89], [-4.83, -7.46, 22.79], [-3.97, -3.3, 23.03], [-7.85, -6.88, 22.74], [-1.44, -2.24, 22.57], [-4.06, -5.35, 21.46], [-1.64, -13.39, 21.68], [0.19, -2.44, 21.5], [-4.78, -8.87, 21.39], [-6.75, -8.62, 20.73], [-5.35, -4.4, 19.15], [-7.47, -5.98, 19.29], [-3.36, -3.36, 20.58], [-4.89, -7.31, 19.68], [-1.28, -11.22, 20.23], [-1.53, -6.19, 19.38], [0.79, -11.07, 19.65], [-0.55, -0.67, 19.88], [3.63, -6.99, 31.51], [-1.39, -9.79, 31.2], [0.39, -10.15, 30.86], [1.69, -6.6, 30.83], [-1.44, -8.09, 30.54], [-4.87, -10.86, 30.45], [3.11, -8.92, 30.45], [-0.62, -4.04, 30.53], [-3.86, -13.1, 29.8], [1.19, -8.35, 29.41], [1.91, -4.8, 29.41], [-3.41, -11.3, 29.12], [4.63, -9.07, 29.12], [-2.98, -9.47, 28.37], [0.73, -10.21, 28.06], [3.19, -8.47, 27.9], [-0.54, -4.57, 27.85], [-1.14, -7.62, 27.85], [-4.97, -11.3, 27.9], [1.38, -6.54, 27.45], [-1.18, -9.82, 26.76], [2.4, -10.55, 26.62], [3.19, -6.9, 26.64], [-0.44, -6.18, 26.65], [-3.72, -13.12, 25.85], [-2.98, -9.47, 25.39], [3.19, -5.35, 25.39], [-0.4, -7.75, 25.4], [0.2, -4.75, 25.39], [2.6, -8.35, 25.4], [0.67, -10.21, 24.94], [-1.73, -4.04, 24.14], [4.8, -9.04, 24.25], [1.04, -8.36, 24.18], [1.76, -4.69, 24.08], [1.37, -6.57, 23.31], [-2.18, -5.73, 22.57], [0.34, -4.13, 22.81], [2.6, -8.94, 22.98], [-5.39, -10.35, 22.76], [-0.64, -8.35, 22.99], [-3.06, -9.48, 22.35], [3.18, -7.37, 21.36], [-0.31, -6.48, 21.67], [-1.17, -9.83, 21.75], [2.61, -10.63, 21.94], [0.78, -9.96, 21.43], [1.51, -7.35, 19.48], [-1.22, -8.32, 20.51], [-4.66, -10.2, 19.73], [3.44, -9.43, 20.58], [-0.57, -3.82, 20.0], [4.64, -7.42, 19.44], [1.77, -4.75, 20.02], [-2.96, -7.49, 20.06]], "relaxed_positions_A": [[-5.85, -8.77, 6.98], [-4.39, -7.31, 6.89], [-4.39, -7.31, 9.05], [-5.85, -8.77, 9.06], [-5.85, -8.77, 11.13], [-4.39, -7.31, 11.13], [-4.37, -7.33, 13.27], [-5.84, -8.78, 13.18], [-5.81, -8.72, 15.46], [-4.37, -7.34, 15.3], [-4.4, -7.32, 17.75], [-5.85, -8.78, 17.41], [-5.85, -5.84, 6.98], [-4.39, -4.38, 6.89], [-4.39, -4.39, 9.05], [-5.85, -5.85, 9.06], [-5.85, -5.85, 11.13], [-4.39, -4.39, 11.13], [-4.36, -4.37, 13.28], [-5.84, -5.85, 13.2], [-5.9, -5.89, 15.36], [-4.37, -4.36, 15.32], [-4.45, -4.46, 17.56], [-5.91, -5.88, 17.22], [-2.92, -11.69, 6.98], [-1.47, -10.23, 6.89], [-1.46, -10.23, 9.05], [-2.92, -11.69, 9.06], [-2.92, -11.69, 11.13], [-1.46, -10.23, 11.13], [-1.49, -10.21, 13.27], [-2.93, -11.69, 13.16], [-2.92, -11.69, 15.52], [-1.49, -10.2, 15.28], [-1.47, -10.33, 17.95], [-2.89, -11.73, 17.45], [-2.92, -8.77, 6.98], [-1.47, -7.31, 6.89], [-1.46, -7.31, 9.05], [-2.92, -8.77, 9.06], [-2.92, -8.77, 11.13], [-1.46, -7.31, 11.13], [-1.46, -7.3, 13.25], [-2.92, -8.76, 13.16], [-2.93, -8.81, 15.52], [-1.47, -7.29, 15.36], [-1.52, -7.23, 17.83], [-2.9, -8.82, 17.45], [-2.92, -5.84, 6.98], [-1.47, -4.38, 6.89], [-1.46, -4.39, 9.05], [-2.92, -5.85, 9.06], [-2.92, -5.85, 11.13], [-1.46, -4.39, 11.13], [-1.46, -4.37, 13.26], [-2.92, -5.85, 13.2], [-2.91, -5.86, 15.44], [-1.43, -4.38, 15.26], [-1.34, -4.36, 18.38], [-2.99, -5.82, 17.34], [-2.92, -2.92, 6.98], [-1.47, -1.46, 6.89], [-1.46, -1.46, 9.05], [-2.92, -2.92, 9.06], [-2.92, -2.92, 11.13], [-1.46, -1.46, 11.13], [-1.47, -1.48, 13.26], [-2.92, -2.92, 13.17], [-2.8, -3.01, 15.52], [-1.47, -1.48, 15.32], [-1.37, -1.39, 17.73], [-2.89, -2.93, 17.49], [-0.0, -11.69, 6.98], [1.46, -10.23, 6.89], [1.46, -10.23, 9.05], [-0.0, -11.69, 9.06], [0.0, -11.69, 11.13], [1.46, -10.23, 11.13], [1.47, -10.22, 13.25], [-0.0, -11.69, 13.21], [-0.07, -11.71, 15.34], [1.48, -10.2, 15.29], [1.48, -10.14, 17.21], [-0.03, -11.64, 17.22], [-0.0, -8.77, 6.98], [1.46, -7.31, 6.89], [1.46, -7.31, 9.05], [-0.0, -8.77, 9.06], [0.0, -8.77, 11.13], [1.46, -7.31, 11.13], [1.45, -7.29, 13.29], [-0.0, -8.76, 13.2], [-0.08, -8.69, 15.46], [1.45, -7.28, 15.3], [1.46, -7.28, 17.94], [-0.0, -8.76, 17.44], [-0.0, -5.84, 6.98], [1.46, -4.38, 6.89], [1.46, -4.39, 9.05], [-0.0, -5.85, 9.06], [0.0, -5.85, 11.13], [1.46, -4.39, 11.13], [1.46, -4.38, 13.25], [-0.0, -5.84, 13.18], [-0.05, -5.83, 15.5], [1.48, -4.37, 15.37], [1.48, -4.34, 17.38], [0.03, -5.77, 17.44], [-0.0, -2.92, 6.98], [-7.31, -7.31, 6.89], [-7.31, -7.31, 9.05], [-0.0, -2.92, 9.06], [0.0, -2.92, 11.13], [-7.31, -7.31, 11.13], [-7.31, -7.33, 13.25], [0.0, -2.93, 13.17], [-0.01, -2.86, 15.48], [-7.31, -7.34, 15.22], [-7.31, -7.33, 18.23], [0.04, -2.89, 17.42], [-2.92, -14.61, 6.98], [-1.47, -13.15, 6.89], [-1.46, -13.16, 9.05], [5.85, -8.77, 9.06], [0.0, 0.0, 11.13], [-1.46, -13.16, 11.13], [-1.47, -13.14, 13.25], [-0.01, 0.0, 13.2], [-8.73, -5.84, 15.35], [-1.48, -13.13, 15.26], [-1.39, -13.3, 17.86], [-8.74, -5.84, 17.2], [2.92, -8.77, 6.98], [4.38, -7.31, 6.89], [4.38, -7.31, 9.05], [2.92, -8.77, 9.06], [2.92, -8.77, 11.13], [4.39, -7.31, 11.13], [4.38, -7.28, 13.25], [2.93, -8.76, 13.21], [2.97, -8.7, 15.39], [4.38, -7.28, 15.3], [4.43, -7.32, 17.79], [2.92, -8.77, 17.36], [2.92, -5.84, 6.98], [-4.39, -10.23, 6.89], [-4.39, -10.23, 9.05], [2.92, -5.85, 9.06], [2.92, -5.85, 11.13], [-4.39, -10.23, 11.13], [-4.38, -10.23, 13.28], [2.92, -5.84, 13.19], [2.96, -5.86, 15.47], [-4.38, -10.24, 15.31], [-4.39, -10.25, 17.95], [2.92, -5.83, 17.45], [-3.71, -5.76, 31.62], [0.04, -2.72, 31.31], [1.82, -3.07, 30.97], [-5.65, -5.38, 30.94], [-0.02, -1.02, 30.65], [-3.44, -3.78, 30.56], [-4.23, -7.7, 30.56], [-2.11, -11.58, 30.64], [-2.43, -6.02, 29.91], [-6.15, -7.13, 29.52], [0.41, -12.34, 29.52], [-1.98, -4.23, 29.23], [-2.71, -7.85, 29.23], [-1.55, -2.4, 28.48], [-6.61, -8.98, 28.17], [-4.15, -7.25, 28.01], [-2.03, -12.12, 27.96], [-8.49, -6.4, 27.96], [-3.54, -4.23, 28.0], [-5.96, -5.32, 27.56], [0.25, -2.75, 26.87], [-4.94, -9.32, 26.73], [-4.15, -5.68, 26.75], [-1.93, -13.72, 26.76], [-2.29, -6.05, 25.96], [-1.56, -2.39, 25.5], [-4.15, -4.12, 25.5], [-7.75, -6.52, 25.51], [-1.3, -12.29, 25.5], [-4.74, -7.13, 25.51], [-6.67, -8.98, 25.05], [-3.44, -11.53, 24.23], [-2.71, -7.79, 24.31], [-6.29, -7.16, 24.21], [0.27, -12.26, 24.3], [-6.02, -5.29, 23.5], [-3.67, -13.36, 22.62], [-1.19, -11.68, 22.95], [-4.72, -7.64, 22.93], [-3.94, -3.51, 23.14], [-7.84, -7.0, 22.73], [-1.41, -2.41, 22.64], [-4.1, -5.47, 21.56], [-1.64, -13.7, 21.86], [0.04, -2.43, 21.29], [-4.44, -8.95, 21.43], [-7.23, -8.25, 19.81], [-5.34, -4.3, 19.21], [-7.64, -5.7, 19.35], [-3.31, -3.55, 20.69], [-4.86, -6.84, 19.39], [-1.28, -10.81, 19.69], [-1.53, -6.2, 19.39], [1.13, -11.06, 19.68], [-0.74, -0.52, 19.88], [3.6, -7.22, 31.62], [-1.42, -10.03, 31.31], [0.36, -10.38, 30.97], [1.66, -6.84, 30.94], [-1.48, -8.32, 30.65], [-4.9, -11.09, 30.56], [3.08, -9.16, 30.56], [-0.65, -4.28, 30.64], [-3.89, -13.33, 29.91], [1.16, -8.59, 29.52], [1.88, -5.04, 29.52], [-3.45, -11.54, 29.23], [4.6, -9.31, 29.23], [-3.01, -9.71, 28.48], [0.69, -10.44, 28.17], [3.16, -8.71, 28.01], [-0.57, -4.81, 27.96], [-1.18, -7.86, 27.96], [-5.0, -11.54, 28.0], [1.35, -6.78, 27.56], [-1.21, -10.06, 26.87], [2.37, -10.78, 26.73], [3.15, -7.14, 26.75], [-0.47, -6.41, 26.76], [-3.75, -13.36, 25.96], [-3.02, -9.7, 25.5], [3.16, -5.59, 25.5], [-0.44, -7.99, 25.51], [0.16, -4.98, 25.5], [2.56, -8.59, 25.51], [0.64, -10.44, 25.05], [-1.8, -4.25, 24.23], [4.77, -9.3, 24.32], [1.0, -8.59, 24.3], [1.72, -4.97, 24.26], [1.31, -6.8, 23.45], [-2.22, -5.96, 22.67], [0.42, -4.35, 22.87], [2.56, -9.1, 23.1], [-5.56, -10.78, 22.92], [-0.64, -8.58, 23.08], [-3.03, -9.72, 22.51], [3.09, -7.43, 21.59], [-0.37, -6.64, 21.66], [-1.21, -9.96, 21.79], [2.61, -10.78, 22.05], [0.73, -10.23, 21.5], [1.42, -7.31, 19.65], [-1.34, -8.33, 20.67], [-4.38, -10.11, 19.69], [3.3, -9.44, 20.69], [-0.77, -3.72, 19.9], [4.46, -7.33, 19.57], [1.99, -4.3, 21.09], [-3.05, -7.5, 20.03]], "largest_force_eV_per_A": 0.036}, "notes_on_the_results": {"warnings": ["The joined cell has rearranged, moving an atom of Bi in Bi₂Ir₂O₇ by 2.0 Å, and another search could end elsewhere.", "The crystals have begun to react or mix, and the values include that. These atoms have lost at least half of their shortest bonds to their own crystal, and are bonded to the other: 2 O of Bi₂Ir₂O₇ (from Ir to Ti).", "Alone, the slab of Bi₂Ir₂O₇ has rearranged, moving an atom of O by 1.8 Å. Its bare levels are that slab's, and the work is measured against it."]}, "run_times": ["structure search with the learned potential PET-MAD and D3 (266 atoms): 826 s on 16 vCPUs (Intel Xeon).", "r²SCAN+rVV10 relaxation of a slab in our DFT code, 6 runs (110 to 266 atoms): 212 to 1,793 s each on 16 vCPUs (Intel Xeon).", "r²SCAN+rVV10 single point of a slab in our DFT code, 2 runs (266 atoms): 348 to 406 s each on 60 vCPUs (AMD EPYC).", "r²SCAN+rVV10 single point of a slab in our DFT code, 3 runs (110 to 156 atoms): 237 to 319 s each on 16 vCPUs (Intel Xeon)."]}